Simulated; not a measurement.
{"formula": "VO2", "space_group": "C2/m", "property": "lattice thermal conductivity", "of": {"temperature_K": 300}, "method": {"name": "harmonic phonons by finite displacements in r²SCAN+U", "program": "Our DFT code for the forces and phonopy 4.13 for the interpolation, with our own scripts for the force constants and sums", "known_error": "In our tests of r²SCAN, 11 of 136 crystals with a measured structure had an imaginary mode, and in 7 crystals whose lowest mode was at 20i to 73i cm⁻¹, VASP's lay within 9 cm⁻¹ of it."}, "notes": ["Its magnetic state has less symmetry than its space group, as has any distortion that comes with it, which can split modes, and where it makes two kinds of one named point, the softer is listed.", "The electrons are smeared by 0.15 eV, which weakens any anomaly that comes from the Fermi surface.", "r²SCAN can invent an imaginary mode in a magnetic metal: in our test it gave a stable ferromagnet (hcp Co) a large one, in two programs.", "The k-points can move a metal's low modes far: in our tests a denser mesh raised one by half in one metal, and made a large imaginary one real in another.", "The spectrum is that of this magnetic state, and weak moments that the real metal lacks could hide an instability.", "Wavevectors q are in the reciprocal axes of the conventional cell.", "The remaining notes are on the crystal's structure and ground state.", "A real form can lie above another if it is made at high pressure or temperature. DFT can also misrank two forms, as r²SCAN puts rutile above anatase, and hcp Co above bcc.", "r²SCAN+U can choose the wrong magnetic order, or give one to a crystal that really has none.", "A U can give moments to a compound with one d electron that really has none, as it does the metal SrVO₃, and VO₂, whose ions really pair."], "caution": "The crystal's structure or ground state is in some doubt; see the notes after the results.", "structure": {"cell": {"a": 12.042, "b": 3.653, "c": 6.475, "beta": 106.49}, "sites": [["V", "4i", 0.1015, 0, 0.1848], ["V", "4i", 0.1923, 0, 0.7672], ["O", "4i", 0.0604, 0, 0.8724], ["O", "4i", 0.1337, 0, 0.5066], ["O", "4i", 0.2691, 0, 0.1581], ["O", "4i", 0.3623, 0, 0.7895]], "relaxed_in": "r²SCAN+U (U = 1 eV on V)", "starting_structure": "a measured one from the Crystallography Open Database"}, "values": {"conductivity_W_per_m_K": null}, "ground_state": {"method": "r²SCAN+U", "program": "our DFT code", "energy_above_hull_meV_per_atom": 8, "magnetic_order": "ferromagnetic"}, "notes_on_the_results": {"notes": ["No conductivity was calculated, since the Boltzmann equation needs every phonon to be real.", "There are imaginary modes at 1 of the 6 wavevectors that were calculated. The lowest calculated mode is 44i cm⁻¹ at q = (1, 0, 1/2). It has 74% of its kinetic energy on O and 26% on V. O moves furthest. So the crystal, as calculated, would distort at 0 K, unless zero-point motion prevents it. Heat can make such a structure stable, which harmonic phonons can't show. The interpolation between the waves goes down to 58i cm⁻¹, which may be its own error.", "The remaining notes are on the crystal's structure and ground state.", "The crystal lies 8 meV per atom above another structure of this formula, one from our own calculations in space group P2_1/c.", "The crystal comes out as a metal with its U, which suits insulators: a U favours moments, and an order of charges or orbitals that would open a gap can be missed."]}, "run_times": {"this_property": ["Our DFT code, r²SCAN+U single point, 182 runs (spin-polarised): from 24 s (12 atoms, 512 k-points) to 8.3 min (24 atoms, 256 k-points) on 16 vCPUs, summing to 5.2 h.", "phonopy, phonon spectrum and thermal properties from given force constants (12 atoms): 2 s on 4 vCPUs (Intel Xeon).", "phonopy, phonon density of states from given force constants (12 atoms): 2 s on 4 vCPUs (Intel Xeon).", "Together these used 84 vCPU-hours."]}}